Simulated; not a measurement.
{"formula": "CsAcS2", "space_group": "R-3m", "property": "refractive index and optical absorption", "method": {"name": "r²SCAN+rVV10 by independent particles, moved to HSE06's gap, without excitons, local fields, phonons or spin–orbit coupling", "program": "dft", "known_error": "In our tests on 54 crystals with direct gaps over 1.2 eV, it missed the refractive index measured below the gap by 3% on average, while Abbe numbers were about a quarter too high, and absorption near the edge was often only half the measured."}, "notes": ["The onsets share the error of HSE06's gap. In our tests on 150 semiconductors to which it gave 1 to 4 eV, HSE06 missed the measured gap by 0.3 eV on average, and was up to about 1 eV too narrow in ionic ones.", "Coordinates of k are in the reciprocal axes of the conventional cell.", "The remaining notes are on the crystal's structure and ground state.", "The gap in r²SCAN+rVV10 is typically 20 to 30% too narrow, by our tests."], "caution": "Some of these results are doubtful; see the notes after them.", "structure": {"cell": {"a": 4.453, "c": 24.172}, "sites": [["Cs", "3a", 0, 0, 0], ["Ac", "3b", 0, 0, 0.5], ["S", "6c", 0, 0, 0.2316]], "relaxed_in": "r²SCAN+rVV10", "starting_structure": "a calculated one from the Open Quantum Materials Database"}, "values": {"refractive_index_at_long_wavelengths": 2.07, "electronic_permittivity": 4.27, "refractive_index_at_589_nm": 2.15, "refractive_index_at_589_nm_by_polarisation": {"across c": 2.17, "along c": 2.09}, "birefringence_at_long_wavelengths": 0.064, "birefringence_at_589_nm": 0.078, "abbe_number": 18, "onset_of_direct_absorption_at_1_per_μm_eV": 3.68, "onset_above_band_gap_eV": 0.11, "onset_of_direct_absorption_at_10_per_μm_eV": 3.94, "direct_absorption_at_589_nm_per_μm": 0, "efficiency_of_an_ideal_solar_cell_0.5_μm_thick_by_direct_absorption_percent": 0.6}, "ground_state": {"method": "r²SCAN+rVV10", "program": "dft", "energy_above_hull_meV_per_atom": 0, "magnetic_order": "none"}, "notes_on_the_results": {"notes": ["Every transition is moved up by 0.64 eV, which makes the least direct gap 3.68 eV, as in HSE06. The band gap in HSE06 is 3.57 eV, and without phonons nothing is absorbed between the two.", "The transition across r²SCAN+rVV10's least direct gap, at the zone-boundary point k = (0, 0.5, 1), is allowed: its Kane energy 2|p|²/m is 1.95 eV, as a mean over polarisations (2.1 across c and 1.7 along c). That is summed over the 2 transitions within about 0.03 eV of the lowest.", "The polarisations' onsets lie close together: their spread, from where one reaches 1 per μm to where all do, is 0.01 eV.", "Up to 11 eV, the mean ε₂, smoothed by 0.1 eV, has peaks of 3.5 at 4.9 eV and 6.9 at 7.5 eV.", "Spin–orbit coupling, which is left out, narrows the least direct gap by 0.16 eV, and may move the onsets by as much."]}, "run_times": {"this_property": ["HSE06 single point with band energies (4 atoms, 64 k-points, bands at 3 k-points): 7 s on 16 vCPUs (AMD EPYC).", "r²SCAN+rVV10 single point with independent-particle optics, 2 runs (4 atoms, 196 k-points): 15 s (1 k-point for the optics, 23 empty bands) and 3.3 min (37 empty bands, k·p interpolation between the k-points) on 4 vCPUs (Intel Xeon).", "Together these used 16 vCPU-minutes."]}}